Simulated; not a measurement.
{"formula": "InPS4", "space_group": "I-4", "property": "phonon spectrum", "method": {"name": "harmonic phonons by finite displacements in r²SCAN", "program": "The DFT code for the forces and phonopy 4.13 for the interpolation, with our own scripts for the force constants and sums", "known_error": "In our tests of r²SCAN on insulators without moments, the highest optical frequency at Γ, without any longitudinal shift, was typically 1.3% from the measured one (91 crystals) and the entropy at 298 K 1.2% (62), with nine in ten within about 6 and 4%, but one soft polar mode was 30% too low."}, "notes": ["The force constants are from frozen waves at 4 distinct wavevectors, on a superlattice that is at least 11 Å across.", "The LO–TO splitting is from Born charges and ε∞ found by perturbation theory with r²SCAN.", "The optical frequencies at Γ are without the shift of the longitudinal modes.", "The sums over the modes are given whether or not the crystal survives to each temperature, and leave out anharmonicity and thermal expansion.", "An instability between the calculated wavevectors could be missed, as could a weak one to a uniform strain.", "The Debye temperature is that of a Debye spectrum with the same mean frequency, and can lie far from the usual one, which rests on the sound waves.", "The dispersion's lines are in the reciprocal axes of the conventional cell, and run from Γ up to the wave that doubles the primitive cell. A point with * is interpolated, which is least sure for the lowest branches, and can make a real mode imaginary. At ζ = 0 the longitudinal modes have their shift for that direction.", "Wavevectors q are in the reciprocal axes of the conventional cell.", "The remaining notes are on the crystal's structure and ground state.", "The gap in r²SCAN is typically 20 to 30% too narrow, by our tests."], "caution": "The crystal's structure or ground state is in some doubt; see the notes after the results.", "structure": {"cell": {"a": 5.757, "c": 9.043}, "sites": [["In", "2a", 0, 0, 0], ["P", "2c", 0, 0.5, 0.25], ["S", "8g", 0.1953, 0.2688, 0.3693]], "relaxed_in": "r²SCAN", "starting_structure": "a measured one from the Crystallography Open Database"}, "values": {"has_imaginary_modes": false, "highest_frequency_cm-1": 581, "optical_frequencies_at_gamma_cm-1": [84, 84, 113, 154, 175, 175, 255, 265, 317, 330, 330, 414, 509, 547, 547], "highest_longitudinal_frequency_at_gamma_cm-1": 576, "frequencies_at_zone_boundary_cm-1": {"q = (1/2, 0, 1/2)": [39, 53, 78, 81, 92, 121, 153, 164, 179, 245, 282, 318, 321, 335, 415, 520, 557, 573], "q = (1/2, 1/2, 0)": [58, 61, 75, 81, 90, 121, 154, 162, 174, 251, 297, 318, 321, 323, 416, 527, 550, 581], "q = (0, 0, 1)": [61, 61, 86, 86, 86, 125, 160, 174, 174, 235, 287, 309, 334, 334, 415, 542, 565, 565]}, "dispersion_cm-1": {"(ζ, 0, 0)": {"ζ = 0": [0, 0, 0, 84, 90, 113, 154, 175, 183, 255, 265, 317, 330, 343, 414, 509, 547, 576], "ζ = 1/4*": [28, 36, 49, 82, 91, 116, 150, 174, 176, 252, 271, 314, 329, 339, 415, 513, 550, 575], "ζ = 1/2*": [48, 66, 72, 76, 91, 113, 152, 168, 177, 245, 282, 317, 321, 336, 415, 522, 556, 572], "ζ = 3/4*": [60, 67, 78, 82, 89, 118, 158, 172, 176, 238, 287, 310, 328, 335, 415, 535, 562, 568], "ζ = 1": [61, 61, 86, 86, 86, 125, 160, 174, 174, 235, 287, 309, 334, 334, 415, 542, 565, 565]}, "(ζ, ζ, 0)": {"ζ = 0": [0, 0, 0, 84, 90, 113, 154, 175, 183, 255, 265, 317, 330, 343, 414, 509, 547, 576], "ζ = 1/8*": [23, 25, 36, 84, 90, 114, 151, 172, 180, 254, 268, 316, 328, 342, 415, 511, 549, 575], "ζ = 1/4*": [43, 48, 63, 84, 88, 118, 147, 167, 177, 253, 278, 314, 325, 337, 415, 517, 551, 575], "ζ = 3/8*": [54, 60, 75, 81, 87, 120, 150, 163, 174, 252, 290, 315, 323, 329, 416, 524, 551, 578], "ζ = 1/2": [58, 61, 75, 81, 90, 121, 154, 162, 174, 251, 297, 318, 321, 323, 416, 527, 550, 581]}, "(0, 0, ζ)": {"ζ = 0": [0, 0, 0, 84, 84, 141, 154, 175, 175, 255, 265, 328, 330, 330, 414, 543, 547, 547], "ζ = 1/4*": [26, 26, 40, 85, 85, 136, 155, 174, 174, 252, 267, 326, 330, 330, 415, 542, 549, 549], "ζ = 1/2*": [46, 46, 72, 86, 86, 126, 156, 173, 173, 245, 274, 320, 332, 332, 415, 542, 556, 556], "ζ = 3/4*": [58, 58, 85, 86, 86, 123, 158, 173, 173, 238, 282, 313, 333, 333, 415, 542, 562, 562], "ζ = 1": [61, 61, 86, 86, 86, 125, 160, 174, 174, 235, 287, 309, 334, 334, 415, 542, 565, 565]}}, "density_of_states": {"bin_width_cm-1": 40, "percent_of_modes": [2, 16, 13, 9, 10, 0, 7, 10, 11, 0, 6, 0, 1, 9, 6]}, "mean_frequency_cm-1": 252, "mean_frequency_by_element_cm-1": {"In": 118, "P": 407, "S": 247}, "debye_temperature_of_the_mean_frequency_K": 483, "widest_gap_cm-1": 92, "branch_groups": [{"branches": 5, "range_cm-1": [0, 93], "kinetic_energy_percent": {"S": 55, "In": 39}}, {"branches": 4, "range_cm-1": [111, 189], "kinetic_energy_percent": {"S": 71, "In": 16, "P": 13}}, {"branches": 1, "range_cm-1": [235, 255], "kinetic_energy_percent": {"S": 73, "P": 25}}, {"branches": 1, "range_cm-1": [265, 297], "kinetic_energy_percent": {"S": 88, "In": 11}}, {"branches": 3, "range_cm-1": [309, 343], "kinetic_energy_percent": {"S": 88}}, {"branches": 1, "range_cm-1": [414, 417], "kinetic_energy_percent": {"S": 99}}, {"branches": 3, "range_cm-1": [509, 581], "kinetic_energy_percent": {"P": 62, "S": 37}}], "zero_point_energy_meV_per_atom": 46.9, "vibrational_free_energy_meV_per_atom": {"50 K": 46, "100 K": 42, "200 K": 26, "298 K": 1, "600 K": -117, "1000 K": -331}, "vibrational_entropy_J_per_K_mol_atoms": {"50 K": 3.9, "100 K": 10.3, "200 K": 20.9, "298 K": 28.9, "600 K": 44.9, "1000 K": 57.3}, "isochoric_heat_capacity_J_per_K_mol_atoms": {"50 K": 6.5, "100 K": 12.1, "200 K": 18.5, "298 K": 21.4, "600 K": 23.9, "1000 K": 24.6}, "isochoric_specific_heat_at_298_K_J_per_g_K": 0.468, "mean_on_site_force_constant_N_per_m": {"In": 149, "P": 370, "S": 156}, "rms_displacement_along_one_axis_at_298_K_Å": {"In": 0.12, "P": 0.107, "S": 0.13}, "rms_displacement_along_one_axis_at_0_K_Å": {"In": 0.044, "P": 0.049, "S": 0.059}, "rms_displacement_by_axis_at_298_K_Å": {"In": {"c": 0.127, "perpendicular to c": 0.116}, "P": {"c": 0.108, "perpendicular to c": 0.107}, "S": {"c": 0.142, "perpendicular to c": 0.124}}}, "ground_state": {"method": "r²SCAN", "program": "dft", "energy_above_hull_meV_per_atom": 0, "magnetic_order": "none"}, "notes_on_the_results": {"notes": ["The zone's boundary is listed only where a wave doubles the cell. The softest mode there has 55% of its kinetic energy on In and 36% on S. In moves furthest.", "The remaining notes are on the crystal's structure and ground state.", "Learned potentials relaxed some other structures of this formula and put them higher, and DFT didn't calculate them, so one may still be lower."]}, "run_times": {"this_property": ["r²SCAN single point, 43 runs: from 9 s (6 atoms, 128 k-points) to 28 s (12 atoms, 64 k-points) on 4 vCPUs (AMD EPYC), summing to 14 min.", "r²SCAN DFPT permittivity and Born charges with their ground state (6 atoms, 5×5×5 k-mesh, further k-points of its own for the field's response): 7 s on 16 vCPUs (Intel Xeon).", "phonopy, phonon spectrum and thermal properties from given force constants (6 atoms): 2 s on 4 vCPUs (AMD EPYC).", "phonopy, phonon density of states from given force constants (6 atoms): 2 s on 4 vCPUs (AMD EPYC).", "phonopy, phonon dispersion from given force constants (6 atoms): 1 s on 4 vCPUs (AMD EPYC).", "Together these used 57 vCPU-minutes."]}}